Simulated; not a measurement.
{"formula": "Nd2MgTiO6", "space_group": "P2_1/c", "property": "band gap under pressure", "method": {"name": "r²SCAN, from cells of slightly less and more volume with the shape and atoms relaxed, at 0 K", "program": "our DFT code", "known_error": "In our tests of r²SCAN on nine mostly stiff crystals without moments, the gap's dE/d ln V was on average 1.0 eV from the measured one and its dE/dP 7 meV per GPa, though a soft crystal's error per GPa can be many times that; none of those tests used our PAW files with 4f in the core."}, "notes": ["With 4f held in the core, the band edges are those of the other electrons, and the real crystal may have a 4f level between them.", "The remaining notes are on the crystal's structure and ground state.", "Nd is calculated as trivalent, with its 4f electrons held in the core, so their moment and levels are left out. Its PAW file is pslibrary's, regenerated with an added f projector that was set by agreement with VASP.", "The gap in r²SCAN is usually too narrow, but the 4f levels that are left out, above all Pr's and Tb's, can really lie inside a wide gap, and make the real one narrower still."], "caution": "Some of these results are doubtful; see the notes after them.", "structure": {"cell": {"a": 5.462, "b": 5.613, "c": 9.507, "beta": 125.05}, "sites": [["Nd", "4e", 0.2374, 0.051, 0.7493], ["Mg", "2a", 0, 0, 0], ["Ti", "2d", 0.5, 0, 0.5], ["O", "4e", 0.1683, 0.1997, 0.4545], ["O", "4e", 0.2527, 0.7137, 0.4516], ["O", "4e", 0.345, 0.0254, 0.2567]], "relaxed_in": "r²SCAN", "starting_structure": "a calculated one from the Open Quantum Materials Database"}, "values": {"gap_slope_with_pressure_meV_per_GPa": 14.2, "gap_slope_with_log_volume_eV": -2.36, "least_direct_gap_slope_with_log_volume_eV": null, "hydrostatic_bulk_modulus_GPa": 166}, "ground_state": {"method": "r²SCAN", "program": "our DFT code", "energy_above_hull_meV_per_atom": 0, "band_gap_eV": 3.85, "magnetic_order_without_4f_moments": "none"}, "notes_on_the_results": {"notes": ["With 2% less and more volume (steps of 0.02 in ln V), and the shape and atoms relaxed, the pressure changes by +3.45 and −3.17 GPa, which is a bulk modulus of 166 GPa. Each 1% of volume changes a by 0.25%, b by 0.42% and c by 0.31%, and the angles too.", "The r²SCAN gap changes by +43 meV when squeezed and by −51 meV when stretched, so dE/d ln V is −2.36 eV and dE/dP is 14.2 meV per GPa.", "The least direct gap changes by +33 meV when squeezed and by −41 meV when stretched. Those make no single slope. The squeezed side alone gives a dE/d ln V of −1.67 eV and the stretched side −2.07, and neither counts as a result."]}, "run_times": {"this_property": ["Our DFT code, r²SCAN relaxation in a fixed cell, 7 runs (20 atoms, 168 k-points): from 16 s (1 step) to 29 s (4 steps) on 16 vCPUs (AMD EPYC), summing to 2.9 min.", "Our DFT code, r²SCAN single point with band energies, 3 runs (20 atoms, 36 k-points): from 8 s (bands at 47 k-points) to 9 s (bands at 67 k-points) on 16 vCPUs (AMD EPYC), summing to 25 s.", "Together these used 52 vCPU-minutes."]}}